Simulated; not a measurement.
{"subject": "Diffusion of one Co adatom on Ta(110) with Ru in a quarter of its top layer", "series": ["Adatoms on Ta(110) with Ru in a quarter of its top layer, in which the adatom changes", "Co adatoms on Ta(110), with a solute in a quarter of its top layer, in which the solute changes"], "substrate": "The cell has Ru₄Ta₆₀ and one adatom, in 11.41 × 11.41 Å at 109°, and is 22.5 Å high. It was cut from the bcc crystal (a = 3.294 Å in r²SCAN+rVV10), with close-packed rows along x, and its lowest 32 atoms are held. The added element's arrangement is a chosen model, p(2×2), and wasn't compared with others, such as mixed, clustered or misfitted ones. The clean slab was relaxed in each semilocal method, also from one random shake, which found nothing lower by over 0.02 eV. No other reconstruction was tried, whatever the real face does.", "method": {"r²SCAN+rVV10": "Plane-wave PAW in the DFT code, with a cutoff of 510 eV (the middle of a smooth one), 3 × 3 k-points centred on Γ, Gaussian smearing of 0.15 eV extrapolated to zero, and a dipole correction. Spin is collinear, with a free moment. Each site and saddle is converged to 0.03 eV/Å on DFT's own forces, and each saddle's DFT curvature along its path is negative or nearly zero, unless a doubt says otherwise. Forces had an SCF tolerance of 1e-6 eV an atom, which is looser than the default. Each energy had the default, and the program's search for lower electronic states.", "PBEsol": "Converged in the same way at its own lattice constant (-0.4%), with a cutoff of 420 eV. Its points began at r²SCAN+rVV10's, and it had no search of its own for other sites or paths.", "RPBE": "Converged in the same way at its own lattice constant (+1.4%), with a cutoff of 420 eV. Its points began at r²SCAN+rVV10's, and it had no search of its own for other sites or paths.", "search": "The learned potential PET-OMat-S v1.0.0, corrected to this case's 41 r²SCAN+rVV10 points, proposed the structures. From 13 unlike places it found 2 sites and traced 5 paths between sites, and 6 exchanges with one surface atom, of which DFT followed the lowest if it came within about 0.6 eV of the hops. Every energy here is DFT's, but which sites a saddle joins, and the stability of each point in other directions, rest on that corrected potential.", "left_out": "The energies have no zero-point or thermal part, and no spin–orbit coupling. The cell is neutral, and the surface has no defects but those named."}, "known_errors": ["No measurement on a strained, capped, alloyed or partly covered metal was compared. Against 87 measured barriers on flat faces, mostly of metals, r²SCAN+rVV10's median error is 26% (0.08 eV), more often too high than too low, which misses our mark of 20%. Between cases that share an adatom or a substrate and differ by over 0.1 eV, it has the right order in 169 of 186 pairs, with a mean error of 47% of the mean difference. The measurements have errors too, and those of different laboratories sometimes differ severalfold. On the 67 that all three have, the median errors are 25% in r²SCAN+rVV10, 26% in PBEsol and 19% in RPBE.", "Against 26 measured adsorption energies of metal atoms, nearly all on metals, r²SCAN+rVV10's median error is 26% (0.53 eV; always guessing the measured median gives 15%), and it binds too strongly in 21. That misses our mark of 10%.", "A harder search from other starts, begun on another potential, was made for 24 random cases of this sort. It changed none of 31 barriers by over 0.03 eV, and 2 more had a value in only one of the searches. Rearranged structures are only met by chance, and it met one over 0.1 eV below the usual search's lowest in 1 of those cases. In one its lowest site was 1.6 eV (20%) higher.", "In 15 random cases on flat metals, two more layers with a finer k-mesh and more vacuum changed barriers by a mean of 0.01 eV (2% of their mean size) and at most 0.03 eV, and adsorption energies by a mean of 0.04 eV (1% or less of their mean size) and at most 0.14 eV. In 1 case the larger cell gave no barrier. In one more the two cells' lowest sites were unlike structures, 2.8 eV apart.", "In 11 random cases on flat metals, a wider cell changed barriers by a mean of 0.01 eV (3% of their mean size) and at most 0.07 eV, and adsorption energies by a mean of 0.04 eV (1% of their mean size) and at most 0.11 eV. In one more the two cells' lowest sites were unlike structures, 1.1 eV apart."], "meanings": "An adsorption energy is from the clean slab and the free atom, and is negative where the atom binds. A barrier for hopping is the highest saddle on the lowest route that was found from the adatom's lowest site to a copy of it, less that site's energy. A structure counts as rearranged, and not as a site, if an atom of the slab has left its place, or if the adatom lies over 2 Å below where it would touch the slab from above (by covalent radii). In an exchange the adatom takes a surface atom's place, and that atom becomes the adatom. Its barrier also counts from the lowest site.", "energies_eV": {"barrier for hopping, in the easiest direction": {"r²SCAN+rVV10": 0.769, "PBEsol": 0.726, "RPBE": 0.616}, "barrier for exchange with a surface atom": {"r²SCAN+rVV10": 0.99, "PBEsol": 0.565, "RPBE": 0.663}, "adsorption energy": {"r²SCAN+rVV10": -4.461, "PBEsol": -5.22, "RPBE": -4.001}}, "agreement_between_methods": ["The barrier for hopping spans 0.153 eV among these 3 methods, or 22% of their mean size.", "The adsorption energy spans 1.219 eV among these 3 methods, or 27% of their mean size.", "Of the easiest hop and exchange, the easiest hop is lower in r²SCAN+rVV10 and RPBE, while exchange is lower in PBEsol.", "They agree on the sign of each energy that more than one of them gives."], "rates_per_second": {"about": "At 25, 100, 250 and 400 °C, for crossing one copy of that saddle from the site that its barrier counts from, by transition-state theory with no tunnelling or recrossing. Every method takes r²SCAN+rVV10's prefactors, which treat the adatom alone, on a held slab, as a quantum harmonic oscillator. The prefactors haven't been checked against measurements, and an error of 0.1 eV in a barrier changes a rate 49-fold at 25 °C and 5.6-fold at 400 °C.", "hopping, in the easiest direction": {"prefactor": "3.8e12, 3.7e12, 3.7e12, 3.7e12 (from vibrations of 2.7, 4.7 and 5.3 THz at the site, and 3.7 and 4.8 THz across the saddle)", "r²SCAN+rVV10": "3.8e-1, 1.5e2, 1.5e5, 6.5e6", "PBEsol": "2.0e0, 5.9e2, 3.8e5, 1.4e7", "RPBE": "1.5e2, 1.8e4, 4.3e6, 9.1e7", "fastest_over_slowest": "3.9e2, 1.2e2, 30, 14"}, "exchange with a surface atom": {"prefactor": "3.8e12, 3.7e12, 3.7e12, 3.7e12 (assumed to be that for hopping in the easiest direction, so these rates may be tenfold off or more)", "r²SCAN+rVV10": "7.0e-5, 1.6e-1, 1.1e3, 1.4e5", "PBEsol": "1.1e3, 8.8e4, 1.3e7, 2.2e8", "RPBE": "2.3e1, 4.2e3, 1.5e6, 4.0e7", "fastest_over_slowest": "1.5e7, 5.5e5, 1.2e4, 1.5e3"}}, "routes_in_r²SCAN+rVV10": {"barrier for hopping, in the easiest direction": "Routes of this height span the whole plane. On the corrected potential one of them has 2 moves, of 3.5 and 2.2 Å, and advances by (1.9, -5.4) Å.", "barrier for exchange with a surface atom": "On the corrected potential the Ru atom that is pushed out ends 3.1 Å from where the adatom was."}, "sites_and_saddles_in_r²SCAN+rVV10": {"lowest site": {"place": "a long bridge (the lattice's own site)", "nearest_neighbours_A": "1 Ru at 2.42, 1 Ta at 2.45, 1 Ta at 2.72, 1 Ta at 2.73", "height_over_the_clean_slab's_outermost_atom_A": 1.56, "most_displaced_atom_of_the_slab": "Ta, by 0.14 Å", "adatom's_Bader_charge_e": -0.37, "adatom's_Hirshfeld_moment_muB": 1.91, "cell's_moment_muB": 2.25, "change_in_the_work_function_eV": -0.14, "atoms_around_the_adatom_A": "Co 0.00 0.00 0.00; Ru -0.97 -1.38 -1.74; Ta 1.08 1.53 -1.58; Ta 1.93 -1.20 -1.51; Ta -1.78 1.42 -1.51; Ta 0.03 0.04 -3.75"}, "saddle of the hop": {"energy_over_the_lowest_site_eV": 0.769, "place": "a short bridge", "nearest_neighbours_A": "1 Ta at 2.42, 1 Ta at 2.45", "height_over_the_clean_slab's_outermost_atom_A": 1.92, "most_displaced_atom_of_the_slab": "Ta, by 0.10 Å", "adatom's_Bader_charge_e": -0.36, "adatom's_Hirshfeld_moment_muB": 1.88, "cell's_moment_muB": 2.02, "change_in_the_work_function_eV": -0.25, "adatom's_rough_share_of_the_motion_along_the_path": 0.94, "atoms_around_the_adatom_A": "Co 0.00 0.00 0.00; Ta 1.39 0.04 -1.98; Ta -1.54 0.07 -1.91; Ta 0.38 2.67 -1.83; Ru -0.52 -2.64 -2.07; Ta 2.29 -2.64 -1.88"}, "saddle of the exchange": {"energy_over_the_lowest_site_eV": 0.99, "nearest_neighbours_A": "1 Ru at 2.36, 1 Ta at 2.37, 1 Ta at 2.43, 1 Ta at 2.52, 1 Ta at 2.54", "height_over_the_clean_slab's_outermost_atom_A": 0.23, "most_displaced_atom_of_the_slab": "Ru, by 1.21 Å, with its neighbours 1 Co at 2.36, 1 Ta at 2.46, 1 Ta at 2.50, 1 Ta at 2.59, 1 Ta at 2.61 Å", "adatom's_Bader_charge_e": -0.92, "adatom's_Hirshfeld_moment_muB": 0.98, "cell's_moment_muB": 1.34, "change_in_the_work_function_eV": 0.1, "adatom's_rough_share_of_the_motion_along_the_path": 0.44, "atoms_around_the_adatom_A": "Co 0.00 0.00 0.00; Ru 1.39 1.91 0.03; Ta -1.35 -1.94 -0.14; Ta -0.26 -0.40 -2.38; Ta -2.37 0.82 -0.18; Ta 1.59 -1.97 -0.18; Ta -1.16 2.33 -2.35; Ta 2.61 -0.34 -2.35; Ta 1.73 2.41 -2.39; Ta -3.08 -0.43 -2.48; Ta 0.65 -3.06 -2.48; Ta -0.16 3.99 -0.18; Ta 3.86 1.15 -0.18"}, "end of the exchange": {"nearest_neighbours_A": "1 Ru at 2.40, 1 Ta at 2.45, 1 Ta at 2.69, 2 Ta at 2.71", "height_over_the_clean_slab's_outermost_atom_A": -0.2, "most_displaced_atom_of_the_slab": "Ru, by 2.12 Å, with its neighbours 1 Ta at 2.39, 1 Co at 2.40, 2 Ta at 2.59 Å", "place": "in the place of the atom that it pushed out", "adatom's_Bader_charge_e": -0.7, "adatom's_Hirshfeld_moment_muB": 1.44, "cell's_moment_muB": 1.62, "change_in_the_work_function_eV": -0.2, "atoms_around_the_adatom_A": "Co 0.00 0.00 0.00; Ru 1.10 1.55 1.46; Ta -0.77 -1.09 -2.06; Ta 1.12 1.58 -1.87; Ta 1.15 -2.45 0.20; Ta -2.69 0.27 0.20; Ta -1.71 -2.41 0.17; Ta 3.04 0.36 0.23; Ta -0.67 2.98 0.23; Ta 2.11 -1.09 -2.01; Ta -1.73 1.63 -2.01; Ta 2.27 3.21 0.20"}, "other site 1": {"energy_over_the_lowest_site_eV": 0.231, "place": "a threefold site", "nearest_neighbours_A": "1 Ru at 2.49, 2 Ta at 2.51", "height_over_the_clean_slab's_outermost_atom_A": 1.65, "most_displaced_atom_of_the_slab": "Ru, by 0.15 Å", "adatom's_Bader_charge_e": -0.31, "adatom's_Hirshfeld_moment_muB": 1.94, "cell's_moment_muB": 2.25, "change_in_the_work_function_eV": -0.19, "atoms_around_the_adatom_A": "Co 0.00 0.00 0.00; Ru 1.42 -1.01 -1.78; Ta -1.63 -0.94 -1.65; Ta 0.34 1.85 -1.65; Ta -2.49 1.76 -1.63; Ta -0.63 0.45 -3.88; Ta 3.21 1.76 -1.67; Ta -0.59 -3.61 -1.67"}}, "clean_surface": {"work_function_eV": {"r²SCAN+rVV10": 4.68, "PBEsol": 4.62, "RPBE": 4.37}, "top_layer's_d_band_centre_from_the_Fermi_level_eV": {"r²SCAN+rVV10": {"Ru": -1.13, "Ta": 1.08}}}, "free_atom": {"moment_muB": {"r²SCAN+rVV10": 3.0, "PBEsol": 3.0, "RPBE": 3.0}}, "run_times": ["r²SCAN+rVV10 relaxation of a bulk metal in the DFT code (1 atoms): 12 s on 8 vCPUs (AMD EPYC).", "r²SCAN+rVV10 relaxation of a clean slab (64 atoms): 1,039 s on 16 vCPUs (AMD EPYC).", "search for sites and paths on the learned potential PET-OMat-S v1.0.0 (65 atoms): 139 s on 8 vCPUs (AMD EPYC).", "r²SCAN+rVV10 single points that steer the search in the DFT code, 8 runs (65 atoms): 338 to 609 s each on 16 vCPUs (AMD EPYC).", "search for sites and paths on the learned potential PET-OMat-S v1.0.0, corrected to the DFT points so far, 5 runs (65 atoms): 220 to 430 s each on 8 vCPUs (AMD EPYC, Intel Xeon).", "r²SCAN+rVV10 points that settle a minimum, and its search for lower states, in the DFT code, 2 runs (65 atoms): 1,338 to 1,451 s each on 16 vCPUs (AMD EPYC).", "r²SCAN+rVV10 points that settle a saddle, and its search for lower states, in the DFT code, 3 runs (65 atoms): 99 to 140 s each on one H100.", "r²SCAN+rVV10 points that settle a minimum, and its search for lower states, in the DFT code, 2 runs (65 atoms): 68 to 74 s each on one H100.", "r²SCAN+rVV10 single points that steer the search in the DFT code (65 atoms): 22 s on one H100.", "r²SCAN+rVV10 single point of a clean slab, with the search for lower states, in the DFT code (64 atoms): 1,082 s on 16 vCPUs (AMD EPYC).", "r²SCAN+rVV10 states of a free atom in the DFT code (1 atoms): 152 s on 8 vCPUs (AMD EPYC).", "r²SCAN+rVV10 single points for the adatom's vibrations in the DFT code (65 atoms): 2,077 s on 16 vCPUs (AMD EPYC).", "r²SCAN+rVV10 single points for the adatom's vibrations in the DFT code (65 atoms): 121 s on one H100.", "PBEsol relaxation of a bulk metal in the DFT code (1 atoms): 8 s on 8 vCPUs (AMD EPYC).", "PBEsol relaxation of a clean slab, 2 runs (64 atoms): 42 to 626 s each on 16 vCPUs (AMD EPYC).", "PBEsol single point of a clean slab, with the search for lower states, in the DFT code (64 atoms): 708 s on 16 vCPUs (AMD EPYC).", "PBEsol states of a free atom in the DFT code (1 atoms): 26 s on 8 vCPUs (AMD EPYC).", "PBEsol points that settle a minimum, and its search for lower states, in the DFT code (65 atoms): 735 s on 16 vCPUs (AMD EPYC).", "PBEsol points that settle a saddle, and its search for lower states, in the DFT code, 2 runs (65 atoms): 61 to 86 s each on one H100.", "PBEsol points that settle a minimum, and its search for lower states, in the DFT code (65 atoms): 104 s on one H100.", "RPBE relaxation of a bulk metal in the DFT code (1 atoms): 9 s on 8 vCPUs (AMD EPYC).", "RPBE relaxation of a clean slab, 2 runs (64 atoms): 51 to 738 s each on 16 vCPUs (AMD EPYC).", "RPBE single point of a clean slab, with the search for lower states, in the DFT code (64 atoms): 703 s on 16 vCPUs (AMD EPYC).", "RPBE states of a free atom in the DFT code (1 atoms): 30 s on 8 vCPUs (AMD EPYC).", "RPBE points that settle a minimum, and its search for lower states, in the DFT code (65 atoms): 714 s on 16 vCPUs (AMD EPYC).", "RPBE points that settle a saddle, and its search for lower states, in the DFT code, 2 runs (65 atoms): 62 to 110 s each on one H100.", "RPBE points that settle a minimum, and its search for lower states, in the DFT code (65 atoms): 116 s on one H100."]}